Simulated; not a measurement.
{"formula": "Ba2InSbSe5", "space_group": "Cmc2_1", "property": "the gap in a hybrid made for molecules, with unscreened exchange at long range", "method": {"name": "a long-range corrected hybrid, starting from the crystal as relaxed in r²SCAN+rVV10", "program": "dft", "settings": {"hybrid": "CAM-B3LYP"}, "run_in": "CAM-B3LYP", "as_run": ["The DFT code calculated the crystal as relaxed in r²SCAN+rVV10, with no atom moved, in CAM-B3LYP, which has 19% exact exchange at short range and 65% at long range, with parameters fitted to molecules."], "in_general": "CAM-B3LYP (Yanai et al., 2004) and LC-ωPBE (Vydrov and Scuseria, 2006) lack a crystal's screening. Spin–orbit coupling and zero-point motion are left out. Allowing for those, in our tests CAM-B3LYP's gaps were 1 to 3 eV too wide in semiconductors and main-group oxides, and LC-ωPBE's 4 to 5, reaching 5 and 7 with partly filled d shells. CAM-B3LYP was within about 1 eV in alkali halides and alkaline-earth fluorides. The DFT code gives the levels and the moments. Our own scripts find the band edges, taking levels between the k-mesh's points from a like hybrid of shorter range."}, "notes": ["The DFT code calculated the crystal as relaxed in r²SCAN+rVV10, with no atom moved, in CAM-B3LYP, which has 19% exact exchange at short range and 65% at long range, with parameters fitted to molecules."], "values": {"band_gap_by_CAM-B3LYP_in_eV": 3.82}, "structure": {"cell": {"a": 4.304, "b": 19.022, "c": 13.157}, "sites": [["Ba", "4a", 0, 0.1134, 0], ["Ba", "4a", 0, 0.1297, 0.3788], ["In", "4a", 0, 0.4393, 0.2418], ["Sb", "4a", 0, 0.218, 0.6658], ["Se", "4a", 0, 0.0439, 0.6306], ["Se", "4a", 0, 0.2836, 0.0252], ["Se", "4a", 0, 0.3104, 0.3213], ["Se", "4a", 0, 0.3545, 0.687], ["Se", "4a", 0, 0.4963, 0.9121]], "relaxed_in": "r²SCAN+rVV10", "starting_structure": "a measured one from the Crystallography Open Database"}, "notes_on_the_results": {"notes": ["Band gap (CAM-B3LYP): 3.82 eV, indirect, from a point near k = (0.27, 0.95, 0.01) to Γ. The least direct gap is 4.43 eV, at Γ. r²SCAN+rVV10's own gap is 1.12 eV, and its least direct gap is 1.62 eV. Here k is in the reciprocal axes of the conventional cell."]}, "run_times": {"this_calculation": ["CAM-B3LYP single point (18 atoms, 40 k-points): 4.9 min on 32 vCPUs (AMD EPYC).", "The DFT code, double-range-separated hybrid single point with band energies (18 atoms, 40 k-points, bands at 5 k-points): 7.3 min on 32 vCPUs (AMD EPYC).", "Together these used 6.5 vCPU-hours."]}}